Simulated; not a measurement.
{"material": "amorphous Bi₁₆Nb₁₅Te₆₉ oxide", "family": "optical oxide films and glasses", "design": {"base": "Te", "second": "Bi", "second_percent": 16, "third": "Nb", "third_percent": 15, "fourth": null, "fourth_percent": 0}, "nominal_atomic_percent": {"Bi": 5.34, "Nb": 5.01, "O": 66.61, "Te": 23.04}, "method": "One cell of this glass, which learned potentials quenched from the melt and DFT then relaxed. One cell's values scatter about the glass's. Springs kept the hot anions from pairing. So fast a quench leaves more disorder than a real glass has, and the composition may really crystallise or unmix. VASP then calculated the cells in r²SCAN+rVV10 at one k-point, without spin. A cell counts as relaxed if no force is over 0.15 eV/Å. A learned potential proposes how the ions follow a strain or a field, and directions in which it slides are pinned. That can leave one cell's modulus a fifth too high. The moduli are Voigt's averages, an upper bound. Neighbours are counted within 1.32 times the cation's usual distance to its three nearest anions, and their means are over the cations. The mean bond length averages each kind of bond's median. The formation energy is from the elements' crystals and molecules, whose runs had their own cutoff and k-meshes, with no correction. The electrons' responses are plain r²SCAN's. ε∞ and the Born charges are from our DFT code, by perturbation theory on a 3×3×3 mesh, and the ions' part of κ from its r²SCAN+rVV10 forces at one k-point. For the charges and the ions' part, our DFT code first relaxed each cell's atoms and volume again, in r²SCAN+rVV10. ε∞, the other values and any relaxed structure shown are of the cells as VASP had relaxed them. The spectrum is VASP's, of independent electrons on a 2×2×2 mesh, with the empty bands raised by HSE06's shift. Tauc's line is fitted where α is 30,000 to 200,000 per cm, and no gap is given where it ends well below the cells' lowest transitions. The index is at 633 nm, from our DFT code's ε∞, with that spectrum's dispersion.", "check_against_measurements": {"summary": "Against measurements on dense films and bulk glasses of oxides and oxynitrides, this method's mean error, and its root-mean-square error in a change, were: density 1% low and 5% (45 cases); Young's modulus 18% low and 21% (29 cases); index 1% high and 3% (34 cases); dielectric constant κ 3% low and 37% (76 cases); Tauc gap 13% low and 23% (31 cases, and 1 with no value). Over amorphous materials of all sorts, they were 1% high and 2% for 50 bond lengths, and 1% high and 13% for 53 coordination numbers. No formation energy or thermal conductivity was compared. Those cases had ε∞, the Born charges and the forces from VASP, so the index and κ with our DFT code's haven't been compared with measurements.", "properties": {"density": {"bar": "met", "least_change_taken_as_resolved": "12%"}, "Young's modulus": {"bar": "missed, with an error in a change of 21% (23% among films), against a bar of 11% and 64% for predicting no change", "least_change_taken_as_resolved": "26%"}, "refractive index": {"bar": "missed, with an error in a change of 4.1% among films, against a bar of 3.5% and 19% for predicting no change", "least_change_taken_as_resolved": "7%"}, "dielectric constant κ": {"bar": "missed, with an error in a change of 37% (45% among films), against a bar of 15% and 90% for predicting no change", "least_change_taken_as_resolved": "57%"}, "Tauc gap": {"bar": "missed, with an error in a change of 23%, against a bar of 9% and 39% for predicting no change", "least_change_taken_as_resolved": "26%"}, "mean bond length": {"bar": "missed, with an error in a change of 2.7% among films, against a bar of 2% and 22% for predicting no change", "least_change_taken_as_resolved": "4%"}, "mean coordination number": {"bar": "missed, with an error in a change of 13% (15% among films), against a bar of 10% and 69% for predicting no change", "least_change_taken_as_resolved": "17%"}}}, "atoms_in_the_cell": {"Bi": 5, "Nb": 5, "O": 66, "Te": 23}, "density_g_per_cm3": 5.782, "youngs_modulus_gpa": null, "mean_coordination": 4.242, "mean_bond_length_angstrom": 2.01, "formation_energy_ev_per_atom": -1.446, "static_dielectric_constant": 26.48, "refractive_index": 2.241, "tauc_gap_ev": 3.379, "bulk_modulus_gpa": null, "shear_modulus_gpa": null, "electronic_dielectric_constant": 4.715, "hse06_gap_between_levels_at_gamma_ev": 3.561, "failures": [], "structure_from_the_learned_potential": {"cubic_cell_side_angstrom": 11.527, "positions_angstrom": {"Bi": [[5.247, 0.225, 1.879], [9.668, 1.288, 4.456], [1.248, 6.934, 1.578], [0.611, 2.348, 6.989], [8.677, 9.218, 6.631]], "Nb": [[6.721, 3.307, 3.063], [5.506, 9.825, 8.507], [2.67, 5.071, 6.873], [1.505, 4.438, 10.305], [6.667, 0.188, 5.302]], "O": [[2.391, 0.444, 5.485], [4.402, 8.717, 4.569], [0.234, 0.472, 1.05], [1.748, 8.579, 0.181], [0.989, 8.509, 3.677], [7.2, 8.166, 5.278], [6.184, 4.616, 1.78], [2.499, 4.951, 8.839], [1.163, 0.509, 8.009], [2.878, 3.298, 11.22], [0.465, 5.099, 7.13], [9.613, 10.394, 11.178], [6.16, 10.802, 3.854], [0.528, 11.146, 3.752], [10.627, 2.623, 2.73], [7.24, 5.545, 9.093], [11.332, 7.653, 8.147], [8.152, 4.65, 3.715], [9.748, 3.465, 5.634], [10.071, 1.32, 7.449], [5.613, 6.581, 3.732], [2.694, 7.164, 7.013], [5.008, 1.015, 5.63], [3.887, 0.994, 0.316], [5.779, 3.79, 4.664], [4.568, 5.141, 6.785], [0.625, 2.873, 9.038], [7.383, 1.842, 6.75], [4.175, 9.754, 1.093], [10.079, 4.942, 1.449], [8.66, 3.068, 9.109], [6.997, 9.922, 9.988], [7.567, 1.642, 4.155], [6.198, 1.909, 10.97], [3.977, 9.643, 7.237], [7.292, 4.754, 6.58], [4.004, 8.901, 9.797], [1.419, 9.553, 6.117], [0.579, 10.305, 9.921], [5.199, 4.804, 10.732], [1.805, 1.003, 10.625], [8.822, 7.722, 9.218], [8.066, 2.734, 1.777], [9.924, 10.129, 8.454], [6.227, 8.122, 8.284], [2.064, 5.808, 11.402], [10.47, 7.62, 0.975], [4.892, 11.483, 9.42], [2.095, 5.211, 5.016], [5.252, 2.233, 2.624], [7.684, 8.689, 0.896], [10.101, 8.724, 5.054], [8.556, 11.079, 5.571], [5.313, 6.926, 0.857], [8.288, 6.108, 11.382], [1.568, 2.433, 3.988], [3.269, 7.25, 2.465], [9.506, 11.408, 2.656], [3.454, 0.417, 3.118], [10.856, 6.296, 3.814], [6.47, 10.605, 7.079], [0.425, 3.167, 0.173], [2.691, 3.199, 6.756], [11.311, 5.448, 9.961], [5.978, 3.245, 8.772], [1.62, 4.675, 2.332]], "Te": [[8.408, 1.374, 8.271], [10.663, 5.87, 8.256], [0.193, 0.719, 9.608], [1.855, 1.992, 0.79], [5.769, 3.549, 6.627], [0.047, 7.553, 5.023], [9.847, 3.068, 1.09], [3.44, 1.785, 4.526], [7.78, 10.366, 0.135], [10.557, 9.03, 9.815], [7.044, 3.91, 10.212], [9.019, 6.631, 1.533], [4.525, 1.696, 10.116], [2.322, 8.851, 7.718], [5.49, 7.439, 5.474], [4.948, 8.061, 2.509], [7.186, 7.224, 10.022], [0.781, 4.2, 3.904], [11.089, 10.6, 2.091], [8.826, 5.046, 5.394], [2.97, 9.857, 11.122], [2.162, 10.277, 4.429], [4.555, 5.176, 0.928]]}}, "structure_relaxed_by_dft": {"cubic_cell_side_angstrom": 11.646, "positions_angstrom": {"Bi": [[5.26, 0.117, 1.98], [9.73, 1.321, 4.553], [1.281, 7.009, 1.592], [0.626, 2.37, 7.102], [8.734, 9.313, 6.716]], "Nb": [[6.755, 3.264, 3.153], [5.542, 9.939, 8.646], [2.674, 5.108, 6.947], [1.503, 4.47, 10.392], [6.7, 0.174, 5.429]], "O": [[2.393, 0.485, 5.54], [4.429, 8.772, 4.617], [0.305, 0.469, 1.161], [1.856, 8.599, 0.103], [0.968, 8.699, 3.78], [7.226, 8.281, 5.345], [6.218, 4.574, 1.83], [2.47, 5.043, 8.911], [1.178, 0.536, 8.14], [2.883, 3.335, 11.317], [0.457, 5.081, 7.192], [9.694, 10.515, 11.123], [6.227, 10.921, 3.95], [0.543, 11.286, 3.866], [10.662, 2.633, 2.819], [7.372, 5.717, 9.144], [11.504, 7.631, 8.224], [8.234, 4.62, 3.741], [9.791, 3.492, 5.693], [10.165, 1.419, 7.499], [5.653, 6.662, 3.829], [2.693, 7.226, 7.003], [5.029, 1.01, 5.666], [4.102, 1.031, 0.253], [5.829, 3.826, 4.698], [4.589, 5.176, 6.804], [0.68, 2.89, 9.164], [7.4, 1.804, 6.872], [4.089, 9.893, 1.192], [10.11, 4.899, 1.429], [8.672, 3.159, 9.054], [7.021, 10.15, 10.097], [7.618, 1.656, 4.244], [6.385, 1.969, 10.751], [4.016, 9.62, 7.363], [7.34, 4.785, 6.597], [4.158, 9.063, 10.01], [1.457, 9.692, 6.252], [0.57, 10.455, 10.057], [5.3, 4.874, 10.875], [1.841, 1.012, 10.78], [8.898, 7.945, 9.34], [8.12, 2.709, 1.813], [10.15, 10.199, 8.42], [6.334, 8.251, 8.438], [1.958, 5.837, 11.527], [10.652, 7.553, 0.915], [4.881, 0.006, 9.393], [2.091, 5.241, 5.082], [5.313, 2.165, 2.694], [7.834, 8.826, 0.788], [10.159, 8.709, 5.16], [8.616, 11.205, 5.689], [5.457, 6.948, 0.985], [8.431, 6.193, 11.441], [1.634, 2.527, 4.002], [3.328, 7.3, 2.506], [9.66, 11.546, 2.735], [3.456, 0.407, 3.173], [11.067, 6.398, 3.822], [6.468, 10.682, 7.139], [0.434, 3.158, 0.204], [2.705, 3.252, 6.843], [11.406, 5.405, 10.012], [5.984, 3.55, 8.741], [1.596, 4.781, 2.384]], "Te": [[8.516, 1.409, 8.336], [10.802, 5.888, 8.312], [0.242, 0.73, 9.749], [1.886, 2.055, 0.776], [5.796, 3.621, 6.698], [0.051, 7.643, 5.072], [9.886, 3.01, 1.172], [3.479, 1.783, 4.568], [7.895, 10.515, 0.083], [10.674, 9.172, 9.868], [7.129, 4.024, 10.176], [9.168, 6.625, 1.474], [4.611, 1.707, 10.182], [2.343, 8.87, 7.785], [5.531, 7.549, 5.562], [4.994, 8.095, 2.596], [7.294, 7.355, 10.122], [0.802, 4.265, 3.961], [11.251, 10.752, 2.206], [8.867, 5.057, 5.417], [3.007, 9.961, 11.263], [2.159, 10.404, 4.548], [4.676, 5.218, 0.951]]}}, "notes_on_the_results": {"why_null": "Values of youngs_modulus_gpa, bulk_modulus_gpa and shear_modulus_gpa that aren't known to be sound are left out."}, "run_times": ["r²SCAN response to a field in our DFT code, 8 runs (96 to 99 atoms): 32 to 36 s each on one H100.", "r²SCAN+rVV10 relaxation in our DFT code, 4 runs (96 to 99 atoms): 103 to 310 s each on 8 vCPUs (AMD EPYC, Intel Xeon).", "r²SCAN+rVV10 force constants in our DFT code, along moves proposed by the learned potential PET-MAD-S 1.6, 4 runs (96 to 99 atoms): 215 to 488 s each on 8 vCPUs (AMD EPYC, Intel Xeon)."]}